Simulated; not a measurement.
{"title": "Diffusion of Na through IrAl, by Ir vacancies", "series": ["Guests in IrAl, on the Ir site", "Na in intermetallic compounds, on a host atom's site"], "method": "Plane-wave PAW DFT in our DFT code, in a neutral periodic cell of the ideal crystal, of fixed size, at 0 K, with no zero-point energy or spin–orbit coupling. The learned potential PET-OMat-S 1.0 proposed starting structures, and gives none of the values. r²SCAN relaxed them with quicker settings: a 2×2×2 k-mesh, a smearing of 0.2 eV, coarser grids, larger cores for a host's late metals, and plane waves that fade out around 390 eV. r²SCAN's energies are single points at those structures, on a 5×5×5 mesh (interpolated from a coarser one) with that cutoff at 570 eV and a search for lower electronic and magnetic states, and are extrapolated from a smearing of 0.1 eV to none. PBEsol, RPBE and optB86b-vdW gave single points on the coarse mesh, with spin only where r²SCAN has moments and with those structures stretched to each one's own lattice, and take r²SCAN's correction for the mesh.", "search": "The potential found 7 forms and tried 31 paths between them. r²SCAN then made 8 relaxations, screened the saddles that could matter by single points, and made 5 climbing-image elastic bands, from bent starts. No saddle's vibrations were calculated. The search allows one vacancy, within 5.4 Å of the guest, and at most one host atom on a wrong site, so it leaves out clusters of vacancies. This is diffusion through the perfect lattice, while in a real film grain boundaries are often much faster.", "definitions": "The migration barrier is the highest saddle of the lowest path found on which the guest can travel without end, over the defect's lowest form. The pair has to travel as a whole, so the vacancy must also get round the guest, or leave it and come back. A binding energy is positive where the two attract. The activation energies are the highest saddle over the lone guest on its site, with and without the cost of making the vacancy, and hold at low temperature while few guests are paired. But where a vacancy costs less than the binding energy, most guests on these sites are paired in equilibrium, so the one with equilibrium vacancies counts from the pair, and equals the migration barrier. Clusters aren't allowed for. A guest that prefers another sort of site has to pay that difference too. A removed host atom joins its own pure element (face-centred cubic Ir; face-centred cubic Al), so energies for different sites aren't for one equilibrium. A relaxation volume is by how much the defect would swell a free crystal, and directions are on the conventional cell's three axes.", "known_errors": "Against measurements, the main method's activation energies with equilibrium vacancies, taken at a pure element's chemical potential or midway between the two and not at these records' narrower limits, were 51% off on average (2.25 eV, and at worst 101% too high, for Mo in MoSi₂) for 10 cases in TiC, ZrC, NbC, NiAl, MoSi₂, TiSi₂, CoSi₂ and TiN, and 9 were too high. That misses our mark for the values. The other functionals erred alike. The cell's size and the search's limits explain a part. The rest, which wasn't tested, is probably that real samples are off stoichiometry, and diffuse by clusters of defects or along boundaries. So diffusion in a real film may be many decades faster. The barrier wasn't checked apart from the other terms. In tests, a final mesh 1.6 times as dense moved 9 barriers by 0.01 eV on average (0.4% of their size, and 0.03 eV at most), and 21 vacancies' formation energies by 0.03 eV on average (1.4% of their size, and 0.13 eV at most). Cells of twice the size moved 14 barriers by 0.09 eV on average (3.0% of their size, and 0.39 eV at most), and 12 vacancies' formation energies by 0.07 eV on average (2.3% of their size, and 0.29 eV at most). VASP in our DFT code's place moved 7 barriers by 0.01 eV on average (0.3% of their size, and 0.02 eV at most), and 4 vacancies' formation energies by 0.01 eV on average (0.3% of their size, and 0.02 eV at most). The search can miss a lower path or form. Of 53 routes that a test searched again, twice as hard and with other potentials, 4 ended with a saddle or a resting form over 0.1 eV lower, and 2 with one that much higher, by up to 23% of the barrier. Binding energies are less sure in proportion. The denser mesh moved 7 of them by 0.03 eV on average (9% of their size, and 0.06 eV at most), and the larger cells moved 10 by 0.04 eV (10%, and 0.14 eV at most).", "doubts": ["Some of these results are doubtful; see the notes after them."], "host": {"name": "IrAl", "structure": "CsCl type", "space_group": "Pm-3m (221)", "r²SCAN lattice constants, Å": [2.994, 2.994, 2.994], "r²SCAN bulk modulus, GPa": 250, "supercell": "108 sites, at least 12.7 Å from their images", "formation energy, eV per atom": {"r²SCAN": -1.04, "PBEsol": -0.93, "RPBE": -0.92, "optB86b-vdW": -0.93}, "r²SCAN mean Bader charges, e": {"Ir": -2.33, "Al": 2.33}}, "values": {"migration barrier, eV": {"r²SCAN": 5.09, "PBEsol": 4.88, "RPBE": 4.47, "optB86b-vdW": 4.62}, "vacancy's formation energy, eV": {"against pure Ir": {"r²SCAN": 0.61, "PBEsol": 0.62, "RPBE": 0.56, "optB86b-vdW": 0.57}}, "binding energy of the lowest pair, eV": {"r²SCAN": -0.07, "PBEsol": -0.01, "RPBE": 0.01, "optB86b-vdW": 0.01}, "activation energy at a fixed concentration of vacancies, eV": {"r²SCAN": 5.16, "PBEsol": 4.89, "RPBE": 4.46, "optB86b-vdW": 4.61}, "r²SCAN binding energy of a pair 5.19 Å apart, eV": -0.13, "the path's highest hop that moves the guest": {"in which": "the guest moves 2.33 Å and an atom of Al moves 2.32 Å", "its top over the lowest pair, eV": {"r²SCAN": 1.92, "PBEsol": 1.86, "RPBE": 1.71, "optB86b-vdW": 1.81}}, "directions": "That barrier is for travel in all three dimensions.", "agreement": "r²SCAN, PBEsol, RPBE and optB86b-vdW put the migration barrier from 4.47 to 5.09 eV, a spread of 12% of r²SCAN's value."}, "rates": {"about": "Each is log₁₀ of a rate in s⁻¹, as ν exp(−E/kT) with that functional's energy. ν is 3.7 THz, the frequency in a sine-shaped well of the limiting hop's r²SCAN height, length and mass. That leaves out the entropy and the number of equivalent hops, which can add two or more decades, and an error of 0.1 eV is 0.75 decades at 400 °C.", "one pair's passages over the highest saddle": {"100 °C": {"r²SCAN": -56.2, "PBEsol": -53.3, "RPBE": -47.8, "optB86b-vdW": -49.9}, "400 °C": {"r²SCAN": -25.5, "PBEsol": -24.0, "RPBE": -20.9, "optB86b-vdW": -22.1}, "800 °C": {"r²SCAN": -11.3, "PBEsol": -10.3, "RPBE": -8.4, "optB86b-vdW": -9.1}}}, "the lowest form, in r²SCAN": {"form": "The guest is on a site of Ir, 0.04 Å from its centre. Empty site: Ir (4.2 Å from the guest).", "guest's nearest atoms' distances, Å": {"Al": [2.61, 2.61, 2.61, 2.61, 2.64, 2.64, 2.64, 2.64], "Ir": [2.98, 2.98, 3.0, 3.0, 3.03, 3.03]}, "guest's Bader charge, e": 0.73, "guest's Bader volume, Å³": 6.3, "guest's moment, μB": 0.0, "relaxation volume, Å³": -1.4, "atoms around the guest (x y z from it, Å)": "Al -1.53 -1.51 1.48; Al 1.48 -1.51 -1.53; Al -1.53 1.51 1.48; Al 1.48 1.51 -1.54; Al 1.58 -1.41 1.58; Al 1.58 1.41 1.58; Al -1.54 -1.50 -1.54; Al -1.54 1.50 -1.54; Ir 2.98 0.00 -0.06; Ir -0.06 0.00 2.98; Ir -0.03 -2.99 -0.03; Ir -0.03 2.99 -0.03; Ir -3.03 0.00 -0.03; Ir -0.03 0.00 -3.03"}, "the highest saddle, in r²SCAN": {"on a hop in which": "an atom of Ir moves 3.04 Å", "that atom's nearest atoms' distances, Å": {"Al": [2.23, 2.26, 2.42, 2.45], "Na": [2.85]}, "guest's nearest atoms' distances, Å": {"Al": [2.64, 2.64, 2.65, 2.66, 2.66, 2.67, 2.7, 2.7], "Ir": [2.85, 2.91, 3.02, 3.06, 3.09, 3.1]}, "guest's Bader charge, e": 0.73, "guest's Bader volume, Å³": 6.4, "guest's moment, μB": 0.0, "relaxation volume, Å³": 7.8, "atoms around the guest (x y z from it, Å)": "Al -1.57 1.53 1.46; Al -1.58 -1.53 1.46; Al 1.43 -1.52 -1.63; Al 1.42 1.53 -1.64; Al 1.46 1.88 1.18; Al 1.46 -1.83 1.27; Al -1.57 -1.50 -1.61; Al -1.57 1.50 -1.61; Ir 1.40 0.07 2.48; Ir 2.90 0.01 -0.15; Ir -3.02 0.00 -0.08; Ir -0.12 -3.06 -0.14; Ir -0.13 3.08 -0.16; Ir -0.08 0.00 -3.10"}, "path": {"about": "Energies here are r²SCAN's with the quicker settings, over form A, which is the lowest with the final ones. These hops can be repeated without end, and each round advances the guest by 2.99 Å along [0 0 1] on average.", "forms": {"A": {"energy, eV": 0.0, "form": "The guest is on a site of Ir, 0.04 Å from its centre. Empty site: Ir (4.2 Å from the guest)."}, "B": {"energy, eV": 1.17, "form": "The guest is on a site of Ir, 0.1 Å from its centre. Empty site: Ir (2.9 Å from the guest)."}, "C": {"energy, eV": 1.29, "form": "The guest is on a site of Al, 0.23 Å from its centre. Empty or shared site: Ir (2.4 Å from the guest). An atom of Al (2.6 Å from the guest) stands on a site of Ir."}}, "hops": [{"from": "A", "to": "B", "in which": "an atom of Ir moves 3.04 Å", "top, eV": 5.05}, {"from": "B", "to": "A", "in which": "an atom of Ir moves 3.04 Å", "top, eV": 5.05}, {"from": "A", "to": "C", "in which": "the guest moves 2.33 Å and an atom of Al moves 2.32 Å", "top, eV": 1.89}, {"from": "C", "to": "C", "in which": "an atom of Al moves 2.34 Å and an atom of Al moves 2.34 Å", "top, eV": 2.36}, {"from": "C", "to": "A", "in which": "the guest moves 2.33 Å and an atom of Al moves 2.32 Å", "top, eV": 1.89}]}, "notes_on_the_results": {"doubts": ["In r²SCAN this ideal crystal would gain by forming vacancies at any chemical potentials, so a real one probably differs from it, and nothing is given for an equilibrium.", "A host atom's hop limits the path, and atoms can take wrong sites well under its top. Cycles with two host atoms on wrong sites weren't tried, so the barrier is an upper bound."]}, "run_times": ["r²SCAN relaxation of the perfect supercell, in our DFT code (108 atoms): 48 s on 16 vCPUs (AMD EPYC).", "r²SCAN single points at the full cutoff, on the fine mesh with a search for lower electronic states, and on the coarse mesh, in our DFT code, 8 runs (107 to 108 atoms): 35 to 55 s each on one H100.", "single points in PBEsol, RPBE, optB86b-vdW, in our DFT code, 4 runs (107 to 108 atoms): 11 to 30 s each on one H100.", "relaxations of a reference crystal or molecule in each functional, in our DFT code, 8 runs (1 to 2 atoms): 6 to 22 s each on 8 vCPUs (AMD EPYC).", "a search for forms and paths with the learned potential PET-OMat-S 1.0, which only proposes structures (107 atoms): 370 s on 8 vCPUs (Intel Xeon).", "a stretch of the search for the lowest path, which is many r²SCAN relaxations and elastic bands, in our DFT code (107 atoms): 108 s on one H100.", "a search for single sites' forms with the learned potential PET-OMat-S 1.0, which only proposes structures, 2 runs (107 to 108 atoms): 55 to 259 s each on 4 vCPUs (AMD EPYC, Intel Xeon).", "r²SCAN relaxations of one site, in our DFT code, 2 runs (107 to 108 atoms): 35 to 66 s each on 8 vCPUs (AMD EPYC, AMD EPYC 9755)."]}